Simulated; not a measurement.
{"formula": "YMoON2", "space_group": "P1", "property": "relaxed structure and formation energy", "method": {"name": "r²SCAN", "program": "dft", "known_error": "On compounds other than oxides and halides in our tests, it missed measured formation enthalpies by 0.06 eV per atom and volumes by 1.6% on average. Its competing phases and elements may have used any of our builds. Put on one zero, their energies agreed within 0.13 meV per atom in nine of ten, but about one magnetic run in fifty ended in another state."}, "notes": ["A learned potential took the relaxation's first steps, and DFT finished it. No distortion of lower symmetry was looked for, except any that an order of spins or orbitals brings, so the crystal may be unstable against one.", "The hull is built from a list of measured and predicted phases of these elements, in the same method. Most of those were relaxed by a learned potential and then loosely by DFT, which in a few left the potential's cell as it was.", "In our tests the cohesive energies of 22 transition metals missed by 0.4 eV per atom on average, and a compound carries its elements' errors in proportion.", "The states at the Fermi level are averaged over about 0.1 eV.", "A label such as Y1 counts that element's sites, in the structure's order.", "The formation energy is relative to hcp Y (ferromagnetic in r²SCAN, unlike the real metal; the moments lower that metal by about 40 meV per Y atom), bcc Mo, O₂ molecules and N₂ molecules.", "Our list of phases has no other structure of this formula, so none was compared."], "structure": {"cell": {"a": 5.421, "b": 9.617, "c": 9.621, "alpha": 108.1, "beta": 90.11, "gamma": 90.35}, "sites": [["Y", "1a", 0, 0, 0], ["Y", "1a", -0.0011, 0.5048, 0.5048], ["Y", "1a", 0.0184, 0.19, 0.6985], ["Y", "1a", 0.0354, 0.6876, 0.1875], ["Y", "1a", 0.4945, 0.4338, 0.9313], ["Y", "1a", 0.5023, 0.9312, 0.4293], ["Y", "1a", 0.5232, 0.2378, 0.2452], ["Y", "1a", 0.538, 0.747, 0.7435], ["Mo", "1a", 0.0027, 0.1058, 0.3631], ["Mo", "1a", 0.0466, 0.8468, 0.5799], ["Mo", "1a", 0.4921, 0.0937, 0.8585], ["Mo", "1a", 0.4936, 0.3515, 0.5886], ["Mo", "1a", 0.5057, 0.571, 0.3299], ["Mo", "1a", 0.5444, 0.848, 0.0862], ["Mo", "1a", 0.9916, 0.578, 0.8426], ["Mo", "1a", 0.9967, 0.346, 0.0883], ["O", "1a", 0.1239, 0.1901, 0.2004], ["O", "1a", 0.1317, 0.6984, 0.7052], ["O", "1a", 0.2302, 0.9022, 0.2232], ["O", "1a", 0.3236, 0.6602, 0.9804], ["O", "1a", 0.6179, 0.231, 0.7377], ["O", "1a", 0.6372, 0.7334, 0.2428], ["O", "1a", 0.7286, 0.7128, 0.53], ["O", "1a", 0.8252, 0.9573, 0.774], ["N", "1a", 0.2135, 0.4167, 0.7187], ["N", "1a", 0.2177, 0.2126, 0.9254], ["N", "1a", 0.2209, 0.7184, 0.4241], ["N", "1a", 0.316, 0.4677, 0.172], ["N", "1a", 0.3165, 0.9661, 0.6716], ["N", "1a", 0.3192, 0.1651, 0.4662], ["N", "1a", 0.4274, 0.454, 0.4541], ["N", "1a", 0.4298, 0.9527, 0.9618], ["N", "1a", 0.7152, 0.51, 0.7171], ["N", "1a", 0.7155, 0.2125, 0.014], ["N", "1a", 0.7258, 0.009, 0.2156], ["N", "1a", 0.8133, 0.7582, 0.9683], ["N", "1a", 0.8187, 0.2622, 0.4636], ["N", "1a", 0.8177, 0.4629, 0.2683], ["N", "1a", 0.9252, 0.9805, 0.4864], ["N", "1a", 0.9277, 0.4709, 0.9743]], "relaxed_in": "r²SCAN", "before_relaxation": {"source": "a calculated one from the Open Quantum Materials Database", "space_group": "P1", "cell": {"a": 5.425, "b": 9.644, "c": 9.647, "alpha": 107.98, "beta": 90.07, "gamma": 90.35}, "sites": [["Y", "1a", 0, 0, 0], ["Y", "1a", 0.0001, 0.5037, 0.5044], ["Y", "1a", 0.0232, 0.1888, 0.6965], ["Y", "1a", 0.0381, 0.6853, 0.1868], ["Y", "1a", 0.4958, 0.4319, 0.9306], ["Y", "1a", 0.5017, 0.931, 0.4292], ["Y", "1a", 0.527, 0.2386, 0.2455], ["Y", "1a", 0.5409, 0.7464, 0.7444], ["Mo", "1a", 0.003, 0.1044, 0.362], ["Mo", "1a", 0.0465, 0.8459, 0.5796], ["Mo", "1a", 0.4927, 0.0921, 0.8568], ["Mo", "1a", 0.4958, 0.3504, 0.5878], ["Mo", "1a", 0.5069, 0.5716, 0.3299], ["Mo", "1a", 0.545, 0.8474, 0.0863], ["Mo", "1a", 0.9931, 0.5783, 0.8422], ["Mo", "1a", 0.9989, 0.3453, 0.0879], ["O", "1a", 0.1279, 0.1897, 0.1996], ["O", "1a", 0.1361, 0.6977, 0.7047], ["O", "1a", 0.2299, 0.9016, 0.224], ["O", "1a", 0.3263, 0.6587, 0.9802], ["O", "1a", 0.6221, 0.2304, 0.7371], ["O", "1a", 0.641, 0.7335, 0.2427], ["O", "1a", 0.7289, 0.7109, 0.5297], ["O", "1a", 0.8275, 0.9557, 0.7737], ["N", "1a", 0.214, 0.4155, 0.7188], ["N", "1a", 0.2173, 0.2128, 0.9243], ["N", "1a", 0.2233, 0.7175, 0.4227], ["N", "1a", 0.3177, 0.4661, 0.17], ["N", "1a", 0.3194, 0.9668, 0.6703], ["N", "1a", 0.3218, 0.1638, 0.4665], ["N", "1a", 0.4269, 0.4537, 0.4534], ["N", "1a", 0.429, 0.9517, 0.9606], ["N", "1a", 0.7154, 0.51, 0.7166], ["N", "1a", 0.716, 0.2109, 0.0145], ["N", "1a", 0.7272, 0.0095, 0.2149], ["N", "1a", 0.8168, 0.7584, 0.9674], ["N", "1a", 0.8191, 0.2634, 0.4639], ["N", "1a", 0.8207, 0.4621, 0.2688], ["N", "1a", 0.9254, 0.9798, 0.4852], ["N", "1a", 0.9272, 0.471, 0.9744]]}}, "values": {"formation_energy_eV_per_atom": -1.737, "energy_above_hull_meV_per_atom": 100, "cohesive_energy_eV_per_atom": 6.17, "band_gap_eV": 0.0, "states_at_fermi_level_per_eV_per_atom": 0.25, "unenhanced_sommerfeld_coefficient_mJ_per_K2_per_mol_of_atoms": 0.59, "density_g_per_cm3": 6.38, "volume_Å3_per_atom": 11.92, "magnetic_order": "none", "dimensions_of_bonding": 3, "is_polar": true, "nearest_neighbours_Å": {"Mo–N": 1.82, "Mo–O": 2.08, "Y–O": 2.22}, "neighbours": {"Y1": "3 O (1 at 2.29, 1 at 2.30 and 1 at 2.88 Å) and 5 N at 2.38 to 2.64 Å [1 more N at 3.13 Å]", "Y2": "2 O at 2.33 and 2.44 Å and 6 N at 2.39 to 2.72 Å [1 more N at 3.15 Å]", "Y3": "2 O at 2.22 and 2.76 Å and 6 N at 2.37 to 2.78 Å [1 more N at 3.19 Å]", "Y4": "3 O (2 at 2.24 and 1 at 2.48 Å) and 5 N at 2.42 to 2.77 Å [1 more O at 3.31 Å]", "Y5": "2 O at 2.28 and 2.34 Å and 6 N at 2.39 to 2.77 Å [1 more N at 3.11 Å]", "Y6": "3 O (1 at 2.30, 1 at 2.41 and 1 at 2.85 Å) and 5 N at 2.37 to 2.69 Å [1 more N at 3.19 Å]", "Y7": "1 O at 2.22 Å and 7 N at 2.40 to 2.76 Å [1 more N at 3.25 Å]", "Y8": "4 O (3 at 2.23 to 2.49 and 1 at 2.90 Å) and 4 N at 2.42 to 2.70 Å [1 more O at 3.26 Å]", "Mo1": "4 N at 1.82 to 2.07 Å and 2 O at 2.08 and 2.36 Å [MoN₄O₂ octahedron, uneven bonds, angles 82 to 99°]", "Mo2 and Mo6": "3 N at 1.88 to 1.92 Å and 3 O at 2.11 to 2.20 Å [MoN₃O₃ octahedron, uneven bonds, angles 81 to 100°]", "Mo3, Mo5 and Mo7": "4 N at 1.84 to 2.11 Å and 2 O at 2.11 to 2.32 Å [MoN₄O₂ octahedron, uneven bonds, angles 81 to 98°]", "Mo4 and Mo8": "5 N at 1.89 to 2.16 Å and 1 O at 2.21 Å [MoN₅O octahedron, uneven bonds, angles 80 to 99°]", "O1, O2, O5 and O6": "2 Mo at 2.08 to 2.21 Å and 2 Y at 2.22 to 2.34 Å", "O3, O4 and O7": "2 Mo at 2.11 to 2.36 Å and 3 Y (2 at 2.23 to 2.48 and 1 at 2.85 to 2.90 Å)", "O8": "2 Mo at 2.20 and 2.24 Å and 3 Y (1 at 2.29, 1 at 2.49 and 1 at 2.76 Å)", "N1, N2, N5, N9, N10, N11, N12 and N14": "2 Mo at 1.87 to 2.08 Å (141 to 155° apart) and 3 Y at 2.37 to 2.77 Å", "N3, N4 and N13": "2 Mo (1 at 1.82 to 1.88 and 1 at 2.10 to 2.16 Å) (150 to 155° apart) and 3 Y at 2.42 to 2.78 Å", "N6": "2 Mo at 1.97 and 2.04 Å (139° apart) and 3 Y (1 at 2.39, 1 at 2.67 and 1 at 2.72 Å)", "N7, N8, N15 and N16": "2 Mo at 1.89 to 1.98 Å (147 to 157° apart) and 2 Y at 2.37 to 2.49 Å"}, "shortest_distances_of_other_pairs_Å": {"Y–Mo": 3.05, "Mo–Mo": 3.7, "Y–Y": 3.7}, "lowest_mixture_of_other_formulas": [{"formula": "Y2O3", "space_group": "Ia-3", "share_of_atoms": 0.333, "formation_energy_eV_per_atom": -3.871, "structure_is_from": "the Materials Project"}, {"formula": "YMoN3", "space_group": "C2/c", "share_of_atoms": 0.333, "formation_energy_eV_per_atom": -1.115, "structure_is_from": "the Materials Project"}, {"formula": "Mo5N6", "space_group": "P6_3/mcm", "share_of_atoms": 0.293, "formation_energy_eV_per_atom": -0.595, "structure_is_by_analogy": true}, {"formula": "N2", "space_group": "Pa-3", "share_of_atoms": 0.04, "formation_energy_eV_per_atom": -0.016, "structure_is_from": "the Materials Project"}], "energy_above_that_mixture_meV_per_atom": 100}, "notes_on_the_results": {"notes": ["Through its 1 to 4 O and 4 to 7 N, each Y shares faces with 2 Mo, edges with 4 Y and 4 Mo, and corners with 6 Y and 2 Mo. Through its 1 to 3 O and 3 to 5 N, each Mo shares faces with 2 Y, edges with 4 Y, and corners with 2 Y and 6 Mo (Mo–N/O–Mo 138 to 157°).", "No lower state came from starting with parallel or opposed spins."]}, "run_times": {"relaxation_and_ground_state": ["The learned potential PET-MAD, first guess at the structure, which DFT may not use (40 atoms): 19 s on 4 vCPUs (AMD EPYC).", "r²SCAN single point, 16 runs: from 18 s (40 atoms, 80 k-points, light settings) to 2.5 min (80 atoms, 48 k-points, spin-polarised, light settings) on 16 vCPUs, summing to 19 min.", "r²SCAN relaxation (40 atoms, 84 k-points, 7 steps): 2.7 min on 16 vCPUs (Intel Xeon).", "r²SCAN single point with band energies (40 atoms, 96 k-points, bands at 259 k-points): 3.1 min on 16 vCPUs (Intel Xeon).", "Together these used 6.8 vCPU-hours."]}}